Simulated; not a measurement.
{"formula": "BAs", "space_group": "F-43m", "property": "dielectric response", "method": {"name": "r²SCAN perturbation theory, at 0 K", "program": "dft", "known_error": "In our tests against measurements, in r²SCAN, electronic permittivities of main-group and closed-shell compounds were typically 4% too high (65 crystals), and static ones under 20 were 4% off (85, mostly measured at room temperature)."}, "notes": ["In our tests on crystals that have gaps under 1.5 eV and no Pb or Bi, the electronic permittivity was up to 40% off.", "The indices and the reflectance, at normal incidence, hold well below the gap and above the vibrations, and the polarisability is by Clausius and Mossotti's relation.", "The listed frequencies are harmonic, at Γ and transverse, with each degenerate set given once. Stability away from Γ wasn't calculated.", "The static permittivity is for a cell that keeps its shape, so it leaves out any part from a piezoelectric strain.", "The remaining notes are on the crystal's structure and ground state.", "The gap in r²SCAN is typically 20 to 30% too narrow, by our tests."], "structure": {"cell": {"a": 4.784}, "sites": [["B", "4a", 0, 0, 0], ["As", "4c", 0.25, 0.25, 0.25]], "relaxed_in": "r²SCAN", "starting_structure": "a measured one from the Crystallography Open Database"}, "values": {"static_permittivity": 9.37, "electronic_permittivity": 9.32, "ionic_permittivity": 0.05, "refractive_index": 3.05, "principal_refractive_indices": [3.053, 3.053, 3.053], "birefringence": 0.0, "reflectance_below_the_gap": 0.257, "electronic_polarisability_Å3_per_formula_unit": 4.8, "static_permittivity_tensor": [[9.37, 0, 0], [0, 9.37, 0], [0, 0, 9.37]], "electronic_permittivity_tensor": [[9.32, 0, 0], [0, 9.32, 0], [0, 0, 9.32]], "born_charges_e": [{"site": "B", "mean": -0.37}, {"site": "As", "mean": 0.37}], "infrared_active_frequencies_cm-1": [698], "permittivity_that_each_adds": [0.05], "other_optical_frequencies_cm-1": [], "highest_polar_longitudinal_frequency_cm-1": 700}, "measured": ["The measured highest Raman-active phonon that isn't an LO mode is 698 cm⁻¹, with boron enriched in boron-11, at 294 K, by Raman spectroscopy, on a single crystal (Sun et al., arXiv:1910.02152, 2019).", "The measured refractive index is 3.04, in the near infrared, at room temperature, from transmittance and reflectance, on single crystals (Song et al., arXiv:1911.04914, 2019).", "A measured frequency includes anharmonicity, which a harmonic one leaves out, and a mode that the measurement doesn't see can lie higher.", "An index that is measured with visible or near-infrared light lies above its long-wavelength limit, and the more so the nearer the light is to the gap.", "Measured: highest zone-centre phonon 697.7 cm⁻¹ (zinc blende, single crystal, Raman spectroscopy).", "Measured: highest zone-centre phonon 698 cm⁻¹ (zinc blende, single crystal, 294 K, Raman spectroscopy).", "Measured: refractive index 3.29 (zincblende, 298 K).", "Measured: refractive index 3.04 (at 908 nm, Fabry-Perot interference).", "Measured: zone-centre LO phonon 714 cm⁻¹ (zinc blende, Raman scattering)."], "ground_state": {"method": "r²SCAN", "program": "dft", "energy_above_hull_meV_per_atom": 19, "magnetic_order": "none"}, "notes_on_the_results": {"notes": ["The ions' part of the static permittivity comes from the vibration at 698 cm⁻¹, whose kinetic energy is 87% B and 13% As."]}, "run_times": {"this_property": ["r²SCAN DFPT Γ-point phonons, permittivity and Born charges with their ground state (2 atoms, 7×7×7 k-mesh, 8×8×8 k-mesh for the field's response in a reduced basis): 17 s on 4 vCPUs (Intel Xeon)."]}}